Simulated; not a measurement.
{"formula": "U2Se3S", "space_group": "C2/m", "property": "Bader charges", "method": {"name": "r²SCAN+rVV10, with Bader's analysis of the density", "program": "our DFT code", "known_error": "In our tests on over 100 crystals, our DFT code's and VASP's mean charges of an element differed by 0.01 e in the median, and by about 0.3 e at most, in perchlorates, where our DFT code's match a calculation with all the electrons."}, "notes": ["Sites are numbered by element in the order of the structure's list, and are given only where an element's atoms differ by 0.05 e or more.", "A Bader charge is not an oxidation state: in a salt it's usually smaller, and in an alloy it also counts how the atoms share the space.", "Our own script averages the atoms' charges, and gives any maximum of the density on a bond between two like atoms of a non-metal or metalloid to those atoms.", "The values leave out spin–orbit coupling.", "The remaining notes are on the crystal's structure and ground state.", "A partly filled 5f shell has several states in r²SCAN, and a calculation can end in one that is up to 0.1 eV per atom above the lowest, with another gap and another ranking of the magnetic orders.", "The ground state's moments on uranium are the spins alone, without the orbital moments that spin–orbit coupling brings. The real moments on uranium, and their order, may be quite different, or they may vanish.", "r²SCAN puts the filled 5f levels of uranium too high and the empty ones too low, so the real gap may be much wider than r²SCAN's.", "r²SCAN+rVV10 can choose the wrong magnetic order, or give one to a crystal that really has none."], "caution": "The crystal's structure or ground state is in some doubt; see the notes after the results.", "values": {"mean_charges_e": {"U": 2.02, "Se": -0.97, "S": -1.12}, "charges_of_unlike_sites_e": {"Se1": -0.94, "Se2": -1.03, "Se3": -0.94}, "mean_basin_volumes_Å3": {"U": 20.3, "Se": 33.8, "S": 24.5}}, "structure": {"cell": {"a": 16.13, "b": 4.297, "c": 10.757, "beta": 116.65}, "sites": [["U", "4i", 0.1142, 0, 0.4273], ["U", "4i", 0.3584, 0, 0.1713], ["Se", "4i", 0.1614, 0, 0.0138], ["Se", "4i", 0.2793, 0, 0.3855], ["Se", "4i", 0.4499, 0, 0.769], ["S", "4i", 0.0738, 0, 0.6556]], "relaxed_in": "r²SCAN+rVV10", "starting_structure": "a calculated one from the Alexandria database"}, "ground_state": {"method": "r²SCAN+rVV10", "program": "our DFT code", "energy_above_hull_meV_per_atom": 35, "magnetic_order": "antiferromagnetic"}, "notes_on_the_results": {"notes": ["The remaining notes are on the crystal's structure and ground state.", "The ground state's band edges weren't searched for again with spin–orbit coupling, so its gap with that may be too wide."]}, "run_times": {"this_property": ["Our DFT code, r²SCAN+rVV10 single point with Bader charges (24 atoms, 144 k-points, spin-polarised): 5.9 min on 16 vCPUs (AMD EPYC)."]}}